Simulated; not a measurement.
{"formula": "LiBa2PuO6", "space_group": "Fm-3m", "property": "effective masses", "method": {"name": "r²SCAN without spin–orbit coupling or phonons, as the bare bands' conductivity masses, averaged over each edge's carriers at 300 K", "program": "The DFT code and BoltzTraP2 26.3.1"}, "notes": ["The distance to the next band is the least at one k-point, among the states within 0.1 eV of the edge.", "The masses are averaged over magnetic domains.", "The moments are held in their order, which a real crystal may have lost at 300 K. Another order, even of nearly the same energy, can halve or double a heavy mass.", "In reality an actinide's 5f bands are much changed by spin–orbit coupling and by correlation, which are left out, so the figures for any edge that is made of them are only a rough guide.", "The remaining notes are on the crystal's structure and ground state.", "A partly filled 5f shell has several states in r²SCAN, and a calculation can end in one that is up to 0.1 eV per atom above the lowest, with another gap and another ranking of the magnetic orders.", "r²SCAN puts the filled 5f levels of plutonium too high and the empty ones too low, so the real gap may be much wider than r²SCAN's, as it was by 1.5 to 2 eV in our tests of three dioxides.", "With spin–orbit coupling a gap in r²SCAN is usually too narrow, so it needn't be nearer the real one than the gap without.", "r²SCAN can choose the wrong magnetic order, or give one to a crystal that really has none."], "caution": "Some of these results are doubtful; see the notes after them.", "values": {"electron_mass_mₑ": 22, "electron_density_of_states_mass_mₑ": 23, "effective_density_of_conduction_states_at_300_K_per_cm3": 2.8e+21, "distance_to_the_next_conduction_band_of_its_spin_eV": 0.0, "hole_mass_mₑ": 5.8, "hole_density_of_states_mass_mₑ": 12, "effective_density_of_valence_states_at_300_K_per_cm3": 1e+21, "distance_to_the_next_valence_band_of_its_spin_eV": 0.0}, "structure": {"cell": {"a": 8.342}, "sites": [["Li", "4a", 0, 0, 0], ["Ba", "8c", 0.25, 0.25, 0.25], ["Pu", "4b", 0.5, 0.5, 0.5], ["O", "24e", 0.2606, 0, 0]], "relaxed_in": "r²SCAN", "starting_structure": "a calculated one from the Alexandria database"}, "ground_state": {"method": "r²SCAN", "program": "dft", "energy_above_hull_meV_per_atom": 0, "magnetic_order": "antiferromagnetic"}, "notes_on_the_results": {"notes": ["The magnetic cell is twice as large as the crystal's primitive cell. That folds the bands, so the next band can be the same one, brought from another wavevector.", "The remaining notes are on the crystal's structure and ground state.", "The crystal's relaxation began in space group C2/m with 10 atoms in the primitive cell, and ended within 0.03 Å of the higher symmetry of space group Fm-3m.", "The ground state's moments on plutonium are the spins alone, without the orbital moments that spin–orbit coupling brings. The real moments on plutonium, and their order, may be quite different, or they may vanish."], "on_the_method": {"known_error": "We have no test on magnets or on bands as narrow as its electrons' and holes', whose masses depend strongly on the functional, and whose real carriers often hop as small polarons."}}, "run_times": {"this_property": ["r²SCAN single point with band energies, 5 runs (20 atoms, 150 k-points, spin-polarised): from 58 s (bands at 63 k-points) to 1.7 min (bands at 320 k-points) on 16 vCPUs (AMD EPYC), summing to 7.1 min.", "BoltzTraP2, band interpolation and Boltzmann transport (20 atoms, 30 bands, 560 irreducible k-points): 10 s on 4 vCPUs (AMD EPYC).", "Together these used 1.9 vCPU-hours."]}}